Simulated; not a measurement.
{"formula": "Ba6RhN2", "space_group": "C2/m", "property": "magnetic ground state among collinear orders", "method": {"name": "r²SCAN+rVV10", "program": "dft", "known_error": "On metals with no moment on V to Ni or in an f shell in our tests, it told rightly whether a magnet has a net moment or is an antiferromagnet in 4 of 7, gave moments to 7 of 18 that have no magnetic order, and made weak magnets' moments several times too large. Its competing phases and elements may have used any of our builds. Put on one zero, their energies agreed within 0.13 meV per atom in nine of ten, but about one magnetic run in fifty ended in another state."}, "notes": ["The moments are spins alone, and a site's is that within a sphere whose radius is about 0.4 of its atom's shortest bond.", "A label such as Ba1 counts that element's sites, in the structure's order.", "The polarisation is averaged over about 0.1 eV."], "caution": "Some of these results are doubtful; see the notes after them.", "values": {"magnetic_order": "ferromagnetic", "kind_of_order_is_decided_in_this_method": false, "net_moment_μB_per_formula_unit": 0.49, "magnetisation_T": 0.017, "site_moments_μB": {"Ba1": 0.03}, "spin_polarisation_at_fermi_level_percent": 18, "list_of_orders": [{"order": "parallel spins", "energy_meV_per_magnetic_atom": 0}, {"order": "no moments", "energy_meV_per_magnetic_atom": 10.6}]}, "structure": {"cell": {"a": 18.526, "b": 4.113, "c": 9.268, "beta": 108.8}, "sites": [["Ba", "4i", 0.167, 0, 0.1363], ["Ba", "4i", 0.1746, 0, 0.5447], ["Ba", "4i", 0.4854, 0, 0.7572], ["Rh", "2a", 0, 0, 0], ["N", "4i", 0.3273, 0, 0.655]], "relaxed_in": "r²SCAN+rVV10", "starting_structure": "a calculated one from the Alexandria database"}, "ground_state": {"method": "r²SCAN+rVV10", "program": "dft", "energy_above_hull_meV_per_atom": 18}, "notes_on_the_results": {"notes": ["By their coarse meshes of k-points, the list's energies can be several meV off.", "The magnetic order is undecided, since no order with opposed spins was tried. The values are for parallel spins. DFT often gives a metal weak moments that the real one lacks, so this one's may not be real.", "This is the lowest state found from two collinear starts. The list's distances and energies, per magnetic atom, are from rougher runs with fewer k-points, on the structure relaxed from parallel spins. With the two compared states relaxed and with the full k-points, the best other state lies 4.9 meV per magnetic atom higher. Most of the moment lies outside the spheres of the atoms that count as magnetic, so these energies aren't couplings between those atoms' spins. The atoms that count as magnetic here are 1/3 of the Ba and all of the N."]}}